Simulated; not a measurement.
{"property": "adsorption energy", "adsorbate": "GaEt3", "adsorbate_name": "triethylgallium", "adsorbate_formula": "C6H15Ga", "surface": "TiN(111), with a full layer of O in the places of the next N", "series": ["Adsorption of GaEt3 on TiN(111), changing how the surface is ended"], "definition": "The energy of the slab with one adsorbate, less those of the relaxed clean slab and the free adsorbate, so that a negative one means binding. It has no zero-point, thermal or spin–orbit term.", "method": "Plane-wave PAW DFT, with a dipole correction and Gaussian smearing of 0.2 eV, extrapolated to none. r²SCAN+rVV10 relaxed the slabs at a cutoff of 570 eV with a shifted 2×2 mesh, and their energies are single points with a shifted 3×3 mesh. rev-vdW-DF2 and vdW-DF2 each relaxed the lowest structure and its references again, with no search of its own (so a looser form may be lower in it) and with the slab scaled to its own lattice, at 510 eV (570 for vdW-DF2). The free adsorbate is in a box, at Γ with 0.01 eV of smearing, relaxed from a conformer that the learned potential OrbMol chose. The DFT code's cutoffs are the middle of a smooth edge, and its single points have its search for lower electronic states. The slab's runs have no spin.", "slab": "The slab was cut from the bulk crystal, with 7 atomic layers, of which 4 are Ti. The lowest 3 are held at the bulk's places. A held layer of O covers its back. Its cell has 48 Ti, 36 N and 24 O, and one adsorbate on one side, which is 1.08 per nm².", "search": "The learned potential PET-MAD with D3 and another learned potential proposed poses from 240 starts and 48 further moves. DFT took a few steps in 10 trials, and went on to relax 4. The search was for the whole molecule, and didn't look for its reactions, whose products may lie much lower. Starts were put in contact, so a barrier may lie between the gas and a structure here.", "known_errors": "This sort of face wasn't checked against measurements. On others r²SCAN+rVV10 mostly bound small adsorbates too strongly, with mean errors of 23% for atoms, radicals and CO on bare metals, 31% for other molecules there and 41% on bare conducting compounds. Against the RPA on its own structures, on Cu, Ru, Mo and TiN, r²SCAN+rVV10 bound molecules more strongly by 0.42 eV on average (44%, in 38 cases), and atoms and radicals by 0.45 eV (12%, in 17). rev-vdW-DF2 did so by 21% and 13%. In 70 random cases, two searches that were at least as thorough as this one differed by over 0.05 eV in five (by up to 1.2 eV, or about 50%), and in a sixth only one of them found a minimum with the molecule whole. So a lower structure is missed in a few per cent or more. In 25 cases, 1.3 to 2 times the area moved the energy by 0.02 eV on average (1%), and 0.19 at most. On ten metallic faces two more held layers moved CO's and O's energies by 0.06 eV on average (2%), and by 0.13 at most.", "notes": ["The full, ordered layer is an idealised ending."], "adsorption_energy_eV": {"r²SCAN+rVV10": -0.79, "rev-vdW-DF2": -0.7, "vdW-DF2": -0.74}, "agreement": "The 3 functionals agree on the sign. They span 0.09 eV, or 11% of r²SCAN+rVV10's value.", "log10_of_the_desorption_rate_per_s": {"about": "Only an estimate, which takes the binding energy for the barrier. Its prefactor of 1e16 per second is assumed, and could be off by two or three powers of ten. Each 0.1 eV of error in the energy is about another, and r²SCAN+rVV10 mostly binds too strongly, so the true rate is probably higher, and may lie outside the range. A reaction may come first.", "150 °C": {"r²SCAN+rVV10": 7, "range_over_the_functionals": [7, 8]}, "300 °C": {"r²SCAN+rVV10": 9, "range_over_the_functionals": [9, 10]}}, "in_r²SCAN+rVV10": {"geometry": {"about": "A bond here is a distance within 0.4 Å of the sum of two covalent radii, or 0.3 Å with H.", "binding": "No atom of it is within bonding distance of the surface, and it has no ordinary hydrogen bond.", "pair_that_comes_nearest_to_a_bond_ang": {"adsorbate Ga to surface O": 2.82}, "height_of_its_lowest_Ga_over_the_outermost_O_ang": 2.86, "largest_move_in_the_slab_but_for_H_ang": {"O": 0.04}, "shortest_distance_to_its_periodic_images_ang": 3.72}, "parts_of_the_energy_eV": {"straining_the_slab": 0.01, "straining_the_adsorbate": 0.04, "between_its_periodic_images_without_the_slab": -0.02, "joining_the_two_in_those_shapes": -0.82}, "rVV10's_term_within_the_whole_eV": -0.6, "bader_charges_e": {"net_on_the_adsorbate's_atoms": 0.09}, "dipole_of_the_free_adsorbate_debye": 0.01, "work_function_clean_and_covered_eV": [5.64, 5.5], "structure": {"about": "In Å, from the slab's nearest atom, with z along the outward normal.", "cell_ang": [[10.347, 0.0, 0.0], [-5.174, 8.961, 0.0], [0.0, 0.0, 30.0]], "adsorbate": ["Ga 0.01 2.99 2.87", "C 0.85 0.15 3.06", "C -0.38 1.06 3.01", "H 0.58 -0.91 3.06", "H 1.51 0.32 2.21", "H 1.44 0.34 3.96", "H -0.99 0.94 3.91", "H -1.05 0.78 2.18", "C 2.04 5.14 3.06", "C 1.87 3.63 3.01", "H 1.58 5.56 3.96", "H 3.09 5.44 3.06", "H 1.57 5.64 2.21", "H 2.45 3.19 2.19", "H 2.28 3.16 3.91", "C -2.87 3.68 3.06", "C -1.48 4.30 3.00", "H -3.06 3.02 2.21", "H -3.01 3.08 3.96", "H -3.66 4.45 3.06", "H -1.28 4.88 3.91", "H -1.38 5.01 2.18"], "nearest_atoms_of_the_slab": ["O 0.00 0.00 0.00", "O -2.59 4.49 0.00", "O 2.59 4.49 0.00", "O -2.59 1.50 0.01", "O 2.59 1.50 0.01", "O 0.00 5.98 0.01", "O 0.00 2.99 0.05", "O 2.59 -1.49 0.01", "O 2.59 7.47 0.01", "O -5.17 3.00 0.01", "Ti -1.72 0.02 -0.92", "Ti 3.45 3.00 -0.92", "Ti -1.71 5.99 -0.92", "Ti 0.87 4.50 -0.92", "Ti -1.71 3.00 -0.92", "Ti 0.87 1.51 -0.93", "Ti 0.87 -1.47 -0.91", "Ti -4.30 4.49 -0.91", "Ti 3.45 5.99 -0.91", "Ti -4.30 1.51 -0.91", "Ti 3.46 0.02 -0.91", "Ti 0.87 7.48 -0.91", "O -5.17 5.98 0.01"]}}, "as_the_other_functionals_relaxed_it": {"rev-vdW-DF2": {"lattice_longer_by_percent": 0.1, "distance_from_its_Ga_to_O_ang": 2.87}, "vdW-DF2": {"lattice_longer_by_percent": 2.5, "distance_from_its_Ga_to_O_ang": 3.02}}, "orbital_levels_from_the_vacuum_eV": {"about": "An empty level within 1.2 eV of the vacuum is left out.", "r²SCAN+rVV10": {"free_adsorbate": {"highest_filled": -5.84}}}, "runs_below": "They are those on the slab with its adsorbate, and any that ran out of memory. The references' had like inputs, and are left out with their warnings. The first steps were stopped after six on purpose, which the DFT code can call a failure.", "run_times": ["relaxations with a learned potential, and not DFT (130 atoms): 30 s on one shared H100.", "search for poses with the learned potential PET-MAD-S 1.6.0 and D3 (130 atoms): 1,742 s on 16 vCPUs (AMD EPYC).", "r²SCAN+rVV10 first steps from several poses in the DFT code, 3 runs (130 atoms): 813 to 1,662 s each on 8 vCPUs (AMD EPYC, Intel Xeon).", "r²SCAN+rVV10 relaxation, 4 runs (130 atoms): 104 to 565 s each on 8 vCPUs (AMD EPYC, Intel Xeon).", "run in the DFT code that needed more memory, 2 runs: 558 to 560 s each on 8 vCPUs (AMD EPYC).", "r²SCAN+rVV10 single point (130 atoms): 602 s on 16 vCPUs (Intel Xeon).", "r²SCAN+rVV10 single point (130 atoms): 574 s on 8 vCPUs (AMD EPYC).", "rev-vdW-DF2 relaxation (130 atoms): 267 s on 8 vCPUs (Intel Xeon).", "rev-vdW-DF2 single point (130 atoms): 151 s on 8 vCPUs (AMD EPYC).", "vdW-DF2 relaxation (130 atoms): 805 s on 8 vCPUs (AMD EPYC).", "vdW-DF2 single point (130 atoms): 158 s on 8 vCPUs (AMD EPYC)."]}